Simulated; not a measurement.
{"formula": "CaF2", "space_group": "Fm-3m", "property": "a dopant's or impurity's charge states, levels and formation energy", "of": {"defect": "interstitial O"}, "series": ["Guests between the atoms in CaF2 (Fm-3m)", "O between the atoms in different crystals"], "results": {"r²SCAN": {"method": {"name": "r²SCAN supercell at one k-point, searched from several starting structures in PBEsol, corrected for its size, and set against HSE06's band edges, with the energies of the states that are stable or nearly so from a larger supercell of 117 atoms", "program": "VASP 6.6.1 for the supercells and the alignment of the band edges, and our DFT code for the host's permittivities, gap in HSE06 and competing phases, with our own scripts for the search, the relaxations and the size correction", "known_error": "As it's run here, against 10 measured levels of interstitials (all in Si or Ge), this method was 0.08 eV off on average, or 7% of the gap (18% at worst), where guessing mid-gap is 27% off. Any that it didn't find in the gap (2) count as at its edge. That passed our mark. The tests of the method as it's run here weren't blind: the calculation, and our rules for which values count, were refined after results on those cases had been seen, though nothing was fitted to them. Formation energies were checked only for 8 interstitial 3d metals in Si, and were 0.43 eV (16%) from measured ones on average, and mostly too low.", "formation_energies": "They are VASP's, all raised by 0.06 eV, which is our DFT code's difference from it on single points at a charge of −1, each with its own elements. That is because VASP's PAW files here are lighter. At a charge of +2 the shifted energy still lies about 0.12 eV above our DFT code's."}, "values": {"host_band_gap_in_HSE06_eV": 9.44, "stable_charges": [2, 1, 0, -1, -2], "transition_levels": [{"charges": "+2/+1", "above_valence_band_eV": 0.47, "below_conduction_band_eV": 8.98}, {"charges": "+1/0", "above_valence_band_eV": 1.52, "below_conduction_band_eV": 7.92}, {"charges": "0/-1", "above_valence_band_eV": 3.75, "below_conduction_band_eV": 5.69}, {"charges": "-1/-2", "above_valence_band_eV": 5.06, "below_conduction_band_eV": 4.38}], "formation_energy_with_fermi_level_at_valence_band_top_eV": {"+2": 2.38, "+1": 2.84, "0": 4.37, "-1": 8.12, "-2": 13.18}, "formation_energy_with_fermi_level_in_mid_gap_eV": 3.4, "growth_for_these_energies": {"favours_the_defect": "most", "chemical_potentials_from_elements_at_0_K_eV": {"O": -1.1}, "in_equilibrium_with": ["O₂ gas at 1000 K and 1 bar"]}, "unpaired_electrons": {"+2": null, "+1": 1, "0": 2, "-1": 1, "-2": 0}}, "bader_charges": {"method": "Bader's partition of r²SCAN's density in our DFT code, on VASP's structures and spins, in units of e. They are usually much smaller than formal charges.", "by_the_cell's_charge": {"+2": {"guest": 0.17, "nearest_neighbours": [{"element": "F", "count": 4, "mean_charge": -0.5, "in_the_perfect_crystal": -0.85}]}, "+1": {"guest": -0.02, "nearest_neighbours": [{"element": "F", "count": 1, "mean_charge": -0.27, "in_the_perfect_crystal": -0.85}]}, "0": {"guest": -0.21, "nearest_neighbours": [{"element": "Ca", "count": 6, "mean_charge": 1.69, "in_the_perfect_crystal": 1.69}, {"element": "F", "count": 8, "mean_charge": -0.82, "in_the_perfect_crystal": -0.85}]}, "−1": {"guest": -0.9, "nearest_neighbours": [{"element": "Ca", "count": 4, "mean_charge": 1.68, "in_the_perfect_crystal": 1.69}, {"element": "F", "count": 1, "mean_charge": -0.73, "in_the_perfect_crystal": -0.85}]}, "−2": {"guest": -1.45, "nearest_neighbours": [{"element": "Ca", "count": 4, "mean_charge": 1.65, "in_the_perfect_crystal": 1.69}, {"element": "F", "count": 1, "mean_charge": -0.85, "in_the_perfect_crystal": -0.85}]}}}, "second_code": {"method": "Our DFT code repeated the stable states in r²SCAN as single points on VASP's structures and spins, with its own PAW files and its own energies of the elements. It then searched each for a lower electronic state, with the spin free and the atoms held. The structures, the band edges, any change in a larger supercell and any hydrogen-like estimate are taken from the first calculation, so those aren't checked.", "levels_above_valence_band": {"(+2/+1)": {"VASP_eV": 0.47, "dft_eV": 0.49, "difference_as_percent_of_the_gap": 0.2}, "(+1/0)": {"VASP_eV": 1.52, "dft_eV": 1.65, "difference_as_percent_of_the_gap": 1.3}, "(0/−1)": {"VASP_eV": 3.75, "dft_eV": 3.72, "difference_as_percent_of_the_gap": -0.3}, "(−1/−2)": {"VASP_eV": 5.06, "dft_eV": 5.01, "difference_as_percent_of_the_gap": -0.6}}, "formation_energy_from_the_elements_in_mid_gap": {"VASP_eV": 2.23, "dft_eV": 2.3, "difference_as_percent": 2.8}, "search_by_charge": {"+2": "It found no state more than 0.05 eV lower.", "+1": "It found no state more than 0.05 eV lower.", "0": "It found no state more than 0.05 eV lower.", "−1": "It found no state more than 0.05 eV lower.", "−2": "It found no state more than 0.05 eV lower."}}, "g0w0": {"method": "Our DFT code ran G₀W₀ from r²SCAN, without spin–orbit coupling, on the host's own cell, with a k-mesh of 4×4×4, and on the defect's closed shells, with the supercell's 60 sites and one k-point. A closed shell's quasiparticle gives the level with the atoms held, and our own code corrects that for the cell's size, taking its charge as a point. VASP's energy of the relaxation that follows is added where an electron leaves, and subtracted where one arrives. A level that takes several electrons at once is the mean of its steps. These levels weren't converged in the cell's size or checked against measurements, and a d or f level can depend strongly on the functional from which G₀W₀ starts.", "host's_gap_eV": 11.57, "levels": {"(+2/+1)": {"r²SCAN's_level_as_percent_of_HSE06's_gap": 5, "G₀W₀'s_level_above_its_valence_band_eV": 1.46, "as_percent_of_its_gap": 13, "steps": [{"from_charge": 2, "to_charge": 1, "change_in_a_larger_supercell_eV": 0.02}]}, "(−1/−2)": {"r²SCAN's_level_as_percent_of_HSE06's_gap": 54, "G₀W₀'s_level_above_its_valence_band_eV": 6.7, "as_percent_of_its_gap": 58, "steps": [{"from_charge": -2, "to_charge": -1, "change_in_a_larger_supercell_eV": 0.05}]}}}}, "HSE06": {"method": {"name": "HSE06 supercell at one k-point, with the atoms relaxed from where r²SCAN left them after a search in PBEsol, and corrected for its size, with r²SCAN's changes of energy in a larger supercell of 117 atoms", "program": "Our DFT code, after the semilocal runs in VASP 6.6.1, with our own scripts for the search, the relaxations and the size correction", "known_error": "As it's run here, against 9 measured levels of interstitials (all in Si or Ge), this method was 0.13 eV off on average, or 12% of the gap (28% at worst), where guessing mid-gap is 26% off. Any that it didn't find in the gap (2) count as at its edge. That missed our pass mark, since it lacked over a fifth of the levels. It gave no value for 1 more. The tests of the method as it's run here weren't blind: the calculation, and our rules for which values count, were refined after results on those cases had been seen, though nothing was fitted to them."}, "values": {"host_band_gap_eV": 9.44, "stable_charges": [2, 1, 0, -1, -2], "transition_levels": [{"charges": "+2/+1", "above_valence_band_eV": 0.64, "below_conduction_band_eV": 8.81}, {"charges": "+1/0", "above_valence_band_eV": 1.67, "below_conduction_band_eV": 7.77}, {"charges": "0/-1", "above_valence_band_eV": 3.85, "below_conduction_band_eV": 5.59}, {"charges": "-1/-2", "above_valence_band_eV": 4.98, "below_conduction_band_eV": 4.47}], "capture_of_a_carrier": {"charge_before": -2, "captures": "hole", "zero_phonon_line_eV": 4.98, "mean_phonon_energy_meV": 43, "huang_rhys_factor": 42.8, "classical_barrier_to_nonradiative_capture_eV": 1.31, "emission_peak_if_radiative_eV": 3.12, "emission_width_at_300_K_eV": 0.81}}}, "DD-RSH-CAM": {"method": {"name": "DD-RSH-CAM supercell at one k-point, with the atoms relaxed from where r²SCAN left them after a search in PBEsol, and also from where the other hybrid did, and corrected for its size, with r²SCAN's changes of energy in a larger supercell of 117 atoms", "program": "Our DFT code, after the semilocal runs in VASP 6.6.1, with our own scripts for the search, the relaxations and the size correction", "known_error": "As it's run here, against 9 measured levels of interstitials (all in Si or Ge), this method was 0.23 eV off on average, or 20% of the gap (54% at worst), and mostly too high, where guessing mid-gap is 26% off. Any that it didn't find in the gap (2) count as at its edge. That missed our pass mark, since it lacked over a fifth of the levels. It gave no value for 1 more. The tests of the method as it's run here weren't blind: the calculation, and our rules for which values count, were refined after results on those cases had been seen, though nothing was fitted to them."}, "values": {"host_band_gap_eV": 13.34, "stable_charges": [2, 1, 0, -1, -2], "transition_levels": [{"charges": "+2/+1", "above_valence_band_eV": 3.14, "below_conduction_band_eV": 10.2}, {"charges": "+1/0", "above_valence_band_eV": 3.98, "below_conduction_band_eV": 9.37}, {"charges": "0/-1", "above_valence_band_eV": 6.96, "below_conduction_band_eV": 6.39}, {"charges": "-1/-2", "above_valence_band_eV": 8.12, "below_conduction_band_eV": 5.22}], "capture_of_a_carrier": {"charge_before": -1, "captures": "hole", "zero_phonon_line_eV": 6.96, "mean_phonon_energy_meV": null, "huang_rhys_factor": null, "classical_barrier_to_nonradiative_capture_eV": null, "emission_peak_if_radiative_eV": 3.61, "emission_width_at_300_K_eV": null}}}}, "formation_energy_from_the_elements_in_mid_gap": {"about": "The guest comes from its element at 0 K, and any atom that it replaces returns to its own, so no compound limits their chemical potentials. The Fermi level is in the middle of HSE06's gap, and each method has its own lowest charge there. The elements have r²SCAN's structures and magnetic orders in each method, but for weak moments and moves worth under 0.05 eV, and any change that r²SCAN found in a larger supercell is added in each. Unless it's noted otherwise, the r²SCAN and rev-vdW-DF2 values are VASP's, shifted by our DFT code's difference from it on single points in r²SCAN. The HSE06 value comes from the same code and supercells as its levels, with no dispersion forces. The rev-vdW-DF2 value comes from single points in VASP on r²SCAN's structures and spins, at each charge within 0.5 eV of the lowest in r²SCAN. HSE06's and rev-vdW-DF2's formation energies haven't been checked against measurements.", "r²SCAN": {"program": "VASP, shifted towards our DFT code", "charge": -1, "energy_eV": 2.3}, "HSE06": {"program": "our DFT code", "charge": -1, "energy_eV": 2.75, "by_charge_with_fermi_level_at_valence_band_top_eV": {"+2": 1.31, "+1": 1.94, "0": 3.62, "−1": 7.47, "−2": 12.44}}, "rev-vdW-DF2": {"program": "VASP, shifted towards our DFT code", "charge": -1, "energy_eV": 2.29}, "agreement": {"on_the_sign": "they agree", "spread_eV": 0.46, "spread_as_percent_of_the_mean_size": 19}}, "explaining_quantities": {"about": "These are for the first supercell, and the charges that came out stable, except those whose energy is only an estimate. Each functional relaxes from the last one's structure, and stops once it's predicted to gain under 8 meV more (16 in r²SCAN, after its first step), so distances may be a few hundredths of an Å off its own minimum, or still the last one's. One k-point can split bonds that should be equal, by as much as 6% for a soft centre in a narrow gap, and so a splitting of that size doesn't show a real distortion. A guest's move off its site may be false too. Orbitals are Kohn–Sham ones at the supercell's one k-point, which misses the band edges, and count from that functional's own valence-band top with no correction for the cell's charge, so they aren't transition levels. The nearest atoms needn't all be bonded.", "host_band_edges_on_r²SCAN's_structure_with_the_mean_potentials_aligned": {"r²SCAN": {"valence_band_top_eV": 0.0, "conduction_band_bottom_eV": 8.04}, "HSE06": {"valence_band_top_eV": -1.04, "conduction_band_bottom_eV": 8.41}}, "host_static_permittivity_in_r²SCAN_principal_values": [7.2, 7.2, 7.2], "r²SCAN": {"moments_and_shares": "within VASP's atomic spheres", "by_charge": {"+2": {"is_settled": false, "nearest_atoms_Å": {"F": [1.64, 1.73, 1.79, 1.89]}, "largest_move_of_a_host_atom_Å": 0.59, "the_cell's_moment_μB": 0, "highest_filled_orbital": {"eV": -0.23, "percent_on_the_guest": 0}, "lowest_empty_orbital": {"eV": 1.55, "percent_on_the_guest": 52}}, "+1": {"nearest_atoms_Å": {"F": [1.45, 2.12, 2.16], "Ca": [2.32]}, "largest_move_of_a_host_atom_Å": 0.34, "the_cell's_moment_μB": 1, "moment_on_the_guest_μB": 0.6, "highest_filled_orbital": {"eV": -0.06, "percent_on_the_guest": 26}, "lowest_empty_orbital": {"eV": 1.94, "percent_on_the_guest": 61}}, "0": {"nearest_atoms_Å": {"F": [2.35, 2.35, 2.37, 2.37, 2.43, 2.43, 2.51, 2.51], "Ca": [2.7, 2.71, 2.73, 2.74]}, "largest_move_of_a_host_atom_Å": 0.16, "the_cell's_moment_μB": 2, "moment_on_the_guest_μB": 1.4, "highest_filled_orbital": {"eV": 1.24, "percent_on_the_guest": 66}, "lowest_empty_orbital": {"eV": 3.05, "percent_on_the_guest": 79}}, "-1": {"nearest_atoms_Å": {"F": [2.14], "Ca": [2.32, 2.33, 2.33, 2.34]}, "largest_move_of_a_host_atom_Å": 2.06, "the_cell's_moment_μB": 1, "moment_on_the_guest_μB": 0.67, "highest_filled_orbital": {"eV": 1.71, "percent_on_the_guest": 80}, "lowest_empty_orbital": {"eV": 4.19, "percent_on_the_guest": 70}}, "-2": {"nearest_atoms_Å": {"Ca": [2.17, 2.23, 2.23, 2.23], "F": [2.63]}, "largest_move_of_a_host_atom_Å": 2.47, "the_cell's_moment_μB": 0, "highest_filled_orbital": {"eV": 3.27, "percent_on_the_guest": 76}, "lowest_empty_orbital": {"eV": 8.71, "percent_on_the_guest": 1}}}}, "HSE06": {"moments_and_shares": "Hirshfeld's and Voronoi's, in our DFT code", "by_charge": {"+2": {"nearest_atoms_Å": {"F": [1.4, 1.4, 2.29, 2.33]}, "largest_move_of_a_host_atom_Å": 0.56, "the_cell's_moment_μB": 0, "highest_filled_orbital": {"eV": -0.2, "percent_on_the_guest": 0}, "lowest_empty_orbital": {"eV": 4.71, "percent_on_the_guest": 47}}, "+1": {"nearest_atoms_Å": {"F": [1.38, 2.11, 2.19], "Ca": [2.33]}, "largest_move_of_a_host_atom_Å": 0.35, "the_cell's_moment_μB": 1, "moment_on_the_guest_μB": 0.68, "highest_filled_orbital": {"eV": 0.01, "percent_on_the_guest": 22}, "lowest_empty_orbital": {"eV": 3.68, "percent_on_the_guest": 65}}, "0": {"nearest_atoms_Å": {"F": [1.44], "Ca": [2.36, 2.36, 2.38]}, "largest_move_of_a_host_atom_Å": 1.73, "the_cell's_moment_μB": 0, "highest_filled_orbital": {"eV": 0.88, "percent_on_the_guest": 67}, "lowest_empty_orbital": {"eV": 7.56, "percent_on_the_guest": 53}}, "-1": {"nearest_atoms_Å": {"F": [2.15, 2.69], "Ca": [2.31, 2.32, 2.32, 2.33]}, "largest_move_of_a_host_atom_Å": 2.09, "the_cell's_moment_μB": 1, "moment_on_the_guest_μB": 0.77, "highest_filled_orbital": {"eV": 1.6, "percent_on_the_guest": 80}, "lowest_empty_orbital": {"eV": 5.71, "percent_on_the_guest": 72}}, "-2": {"nearest_atoms_Å": {"Ca": [2.15, 2.21, 2.21, 2.21], "F": [2.63]}, "largest_move_of_a_host_atom_Å": 2.48, "the_cell's_moment_μB": 0, "highest_filled_orbital": {"eV": 3.22, "percent_on_the_guest": 78}, "lowest_empty_orbital": {"eV": 10.11, "percent_on_the_guest": 1}}}}, "DD-RSH-CAM": {"moments_and_shares": "Hirshfeld's and Voronoi's, in our DFT code", "by_charge": {"+2": {"nearest_atoms_Å": {"F": [1.34, 1.35, 2.35], "Ca": [2.39]}, "largest_move_of_a_host_atom_Å": 0.53, "the_cell's_moment_μB": 0, "highest_filled_orbital": {"eV": -0.2, "percent_on_the_guest": 0}, "lowest_empty_orbital": {"eV": 10.84, "percent_on_the_guest": 44}}, "+1": {"nearest_atoms_Å": {"F": [1.34, 2.14, 2.2], "Ca": [2.37]}, "largest_move_of_a_host_atom_Å": 0.35, "the_cell's_moment_μB": 1, "moment_on_the_guest_μB": 0.81, "highest_filled_orbital": {"eV": 0.01, "percent_on_the_guest": 15}, "lowest_empty_orbital": {"eV": 8.85, "percent_on_the_guest": 74}}, "0": {"nearest_atoms_Å": {"F": [2.35, 2.36, 2.36, 2.37, 2.43, 2.43, 2.49, 2.49], "Ca": [2.73, 2.73, 2.75, 2.75]}, "largest_move_of_a_host_atom_Å": 0.14, "the_cell's_moment_μB": 2, "moment_on_the_guest_μB": 1.76, "highest_filled_orbital": {"eV": 1.05, "percent_on_the_guest": 64}, "lowest_empty_orbital": {"eV": 10.06, "percent_on_the_guest": 81}}, "-1": {"nearest_atoms_Å": {"F": [2.21, 2.67, 2.69, 2.69], "Ca": [2.33, 2.33, 2.34, 2.34]}, "largest_move_of_a_host_atom_Å": 2.11, "the_cell's_moment_μB": 1, "moment_on_the_guest_μB": 0.85, "highest_filled_orbital": {"eV": 2.04, "percent_on_the_guest": 83}, "lowest_empty_orbital": {"eV": 10.94, "percent_on_the_guest": 74}}, "-2": {"nearest_atoms_Å": {"Ca": [2.14, 2.19, 2.19, 2.19], "F": [2.65]}, "largest_move_of_a_host_atom_Å": 2.5, "the_cell's_moment_μB": 0, "highest_filled_orbital": {"eV": 3.77, "percent_on_the_guest": 81}, "lowest_empty_orbital": {"eV": 14.02, "percent_on_the_guest": 1}}}}}, "structure": {"host": {"relaxed_in": "r²SCAN", "relaxed_by": "our DFT code", "cell": {"a": 5.438}, "sites": [["Ca", "4a", 0, 0, 0], ["F", "8c", 0.25, 0.25, 0.25]], "starting_structure": "a measured one from the Crystallography Open Database"}, "defect_in_r²SCAN": {"supercell_vectors_Å": [[-2.719, 5.438, 8.157], [8.157, 5.438, 2.719], [-8.157, 5.438, -2.719]], "the_16_nearest_atoms_from_the_guest_by_charge_Å": {"+2, not settled": [["F", 1.14, -0.14, 1.16], ["F", 1.18, -0.19, -1.26], ["F", -1.29, -0.25, 1.21], ["F", -1.33, -0.31, -1.31], ["Ca", -0.22, -2.24, -0.1], ["Ca", 2.72, 1.25, -0.07], ["Ca", -0.13, 1.22, 2.76], ["F", 1.27, 2.45, 1.33], ["Ca", -0.14, 1.18, -2.83], ["F", 1.26, 2.44, -1.43], ["Ca", -2.88, 1.15, -0.07], ["F", -1.49, 2.42, 1.33], ["F", -1.5, 2.41, -1.42], ["F", 1.24, -3.02, 1.35], ["F", 1.27, -3.07, -1.46], ["F", -1.58, -3.12, 1.36]], "+1": [["F", 0.97, -0.37, 1.01], ["F", 1.13, -0.51, -1.72], ["F", -1.73, -0.6, 1.14], ["Ca", -0.52, -2.22, -0.41], ["F", -1.67, -0.63, -1.66], ["F", 1.03, 2.19, 1.08], ["Ca", 2.49, 0.95, -0.41], ["Ca", -0.45, 0.93, 2.53], ["F", 1.03, 2.2, -1.7], ["F", -1.73, 2.16, 1.07], ["Ca", -3.06, 0.77, -0.31], ["Ca", -0.35, 0.81, -3.05], ["F", -1.7, 2.11, -1.66], ["F", 0.98, -3.17, 1.04], ["Ca", -0.36, 3.51, -0.3], ["F", 3.55, -0.57, 1.05]], "0": [["F", 1.35, 1.35, 1.36], ["F", -1.36, -1.36, -1.36], ["F", 1.35, 1.36, -1.38], ["F", -1.36, -1.37, 1.38], ["F", 1.39, -1.41, 1.42], ["F", -1.39, 1.4, -1.42], ["F", 1.43, -1.45, -1.46], ["F", -1.44, 1.45, 1.46], ["Ca", 2.7, -0.04, -0.02], ["Ca", -2.71, 0.03, 0.02], ["Ca", -0.04, 2.73, 0.01], ["Ca", 0.03, -2.74, -0.01], ["Ca", 0.01, -0.01, -2.75], ["Ca", -0.02, 0.0, 2.75], ["F", 4.06, 1.35, 1.35], ["F", 1.35, 4.06, -1.35]], "-1": [["F", 1.24, 1.23, 1.24], ["Ca", -1.34, -1.34, -1.33], ["Ca", -1.2, 1.41, 1.42], ["Ca", 1.42, 1.41, -1.2], ["Ca", 1.42, -1.21, 1.42], ["F", 0.05, -2.68, 0.04], ["F", 0.03, 0.04, -2.69], ["F", -2.7, 0.04, 0.04], ["F", -0.02, 2.92, -0.02], ["F", 2.93, -0.03, -0.03], ["F", -0.02, -0.03, 2.93], ["F", 0.06, -2.68, -2.67], ["F", -2.68, 0.06, -2.67], ["F", -2.68, -2.68, 0.04], ["F", 0.03, 2.74, -2.67], ["F", -2.67, 2.76, 0.04]], "-2": [["Ca", -1.26, -1.25, -1.25], ["Ca", -1.09, 1.38, 1.37], ["Ca", 1.37, 1.38, -1.09], ["Ca", 1.38, -1.09, 1.37], ["F", 1.52, 1.51, 1.52], ["F", 0.1, -2.73, 0.08], ["F", 0.06, 0.1, -2.74], ["F", -2.74, 0.12, 0.09], ["F", 0.02, 2.93, 0.02], ["F", 0.03, 0.02, 2.95], ["F", 2.95, 0.04, 0.01], ["F", -2.62, -2.62, 0.1], ["F", 0.11, -2.64, -2.63], ["F", -2.65, 0.12, -2.64], ["F", 0.07, -2.62, 2.79], ["F", 2.81, -2.61, 0.07]]}}}, "notes": {"on all the methods": ["Charges from +2 to −2 were calculated, in a supercell of 60 atoms whose images lie 10.2 Å apart. There, at one mean-value k-point, away from Γ, VASP relaxed 75 defect structures with PBEsol, and then, with r²SCAN, the best at each charge that the defect held. A relaxation stops, often at its first step in the second functional, once it is predicted to gain under 4 meV more in the first or 8 meV in the second (16 after its first step), and that gain is counted. One that runs out of steps may have up to 50 meV left. The size correction (after Kumagai and Oba) uses a static permittivity of 7.2. Of the structures in PBEsol, 44 began from random places, at charges of +2, +1, 0, −1 and −2. Where PBEsol left other forms near the best there, the lowest few were relaxed in r²SCAN too. Last, 13 in PBEsol began from the best structure of a nearby charge. That stage found no clearly lower state that is counted.", "Only its likeliest places and some random ones were calculated, so a lower one may have been missed.", "A guest that takes a host atom's site, and leaves that atom between the others, can count as this defect too, but the search often misses such forms. The values aren't compared with those of the two as separate defects, which may cost less.", "Only the nearest neighbours are listed, so longer bonds may be left out.", "Every value leaves out spin–orbit coupling, which in r²SCAN hardly changes the host's gap.", "The host was relaxed with its symmetry kept. On a coarser k-mesh that both codes took, VASP's gap with the supercell's PAW files differs from our DFT code's in HSE06 by −0.006 eV (−0.1%), and in DD-RSH-CAM by −0.030 eV (−0.2%).", "DD-RSH-CAM's share of exact exchange comes from the electronic permittivity in r²SCAN, and wasn't made self-consistent. Fitted to the screening in the random-phase approximation on r²SCAN's bands, its inverse range is 1.51 Å⁻¹.", "The search can still miss a lower structure. In 91 settled defects of a random sample, twelve further random starting structures at each charge that they held lowered the least energy at some Fermi level by over 0.1 eV in 11, in r²SCAN's first supercell. The median of those falls was 0.4 eV (17% of the gap), and the largest 1.9 eV. Counting unstable charges too, 27 of 424 states fell by over 0.1 eV. This record's values include no such further random structures.", "To scale any error here, 0.1 eV is 1.1% of this crystal's gap in HSE06. The tests and other runs of ours that the methods' notes cite mostly used earlier builds of the programs."], "on r²SCAN": ["Aligned by the mean electrostatic potential, HSE06's valence-band top lies 1.04 eV below r²SCAN's, and its conduction-band bottom 0.37 eV above r²SCAN's, whose gap is 8.04 eV with the supercell's settings. Unless it is said below, a deep level stays put while those edges move, so its depth changes by that edge's shift.", "With r²SCAN, VASP also relaxed the states that are stable or nearly so in a larger supercell, of 117 atoms whose images lie 12.8 Å apart, and corrected them likewise. That changed their energies by −0.05 eV at +2, −0.03 eV at +1, 0.00 eV at 0, +0.03 eV at −1 and +0.08 eV at −2. The results include those changes, while the structures and the relaxation that follows a capture are the first cell's. Any other charge takes the change of the nearest one that was repeated. Counting from the valence-band top, the first cell alone gave (+2/+1) at 0.44 eV; (+1/0) at 1.50 eV; (0/−1) at 3.72 eV; (−1/−2) at 5.01 eV.", "At a charge of −2, it has 4 Ca at 2.17 to 2.23 Å and 1 F at 2.63 Å, and one F atom has moved 2.5 Å away from it. At a charge of −1, with one unpaired electron and 76% of the atoms' spin on one O, it has 1 F at 2.14 Å and 4 Ca at 2.33 Å, and one F atom has moved 2.1 Å away from it. At a charge of 0, with two unpaired electrons and 81% of the atoms' spin on one O, it has 8 F at 2.35 to 2.51 Å and 6 Ca at 2.70 to 2.75 Å. At a charge of +1, with one unpaired electron and 63% of the atoms' spin on one O, it has 1 F at 1.45 Å. At a charge of +2, it has 4 F at 1.64 to 1.89 Å.", "From its element at 0 K, whatever else that would form, it costs 1.10 eV less.", "Of that relaxation, 0.65 eV is the correction for the cell's size, mostly for the ions' polarisation beyond it. The motion and its forces are only those within the cell. By the forces that set off that motion, the phonons' mean energy is 42 meV, and so the Huang–Rhys factor is 39. That makes the band 0.61 eV wide at half its height in the cold, and 0.75 eV at 300 K. The two states' parabolas cross 1.8 eV up, which is the classical barrier to capture without light. Any error in HSE06's gap passes into these energies. Stiff modes rule the phonons' mean energy, so the Huang–Rhys factor is a lower bound. The hole is taken from its band's edge, though by this method it first traps itself in this crystal, by 1.76 eV, which would lower the zero-phonon line by as much. In our tests of an earlier version of this method in GaN, emission peaks were 0.15 to 0.9 eV too low, or 4 to 26% of its gap.", "The spin isn't settled, since in the first supercell, with two unpaired electrons the charge of +2 lies only about 0.04 eV higher than with none.", "O₂ is taken as no richer than at 1000 K and 1 bar, and all else is at 0 K. With the Fermi level less than 2.85 eV below the conduction-band bottom its energy is below zero, so it would form until it had pushed the Fermi level back.", "The level (+2/+1) lies inside r²SCAN's own valence band, and would leave the gap if it moved with that edge to HSE06's. By this method, the last hole at a charge of +2 and +1 is bound hardly more deeply, if at all, than one that traps itself in the perfect crystal, which gains 1.76 eV with its self-interaction avoided. So it may belong or pass to the host, and those charges may not be stable. HSE06 often makes so wide a gap too narrow, by a few tenths of an eV or, in the widest, by over 2 eV, so levels may lie further from one edge or both than is given, and one just inside the true gap may be missed. The edges' error also passes into the formation energies of charged states, and of those with a shallow or localised carrier.", "The chemical potentials rest on energies at 0 K in r²SCAN, by our DFT code, of the elements, the host and any competing phases, each relaxed within its symmetry and searched for lower magnetic states in small cells. Those phases were picked from lists of known and predicted crystals by earlier calculations and learned potentials' estimates, so one may have been missed. Unmeasured cells that seem to be only the host with a little of the guest weren't counted.", "At a charge of −1 and −2 it has in effect taken one F's site in the first supercell, so the atom without a site is the host's."], "on HSE06": ["Our DFT code then relaxed the perfect cell and seven of the defect's structures in HSE06, on the same lattice. The perfect cell's atoms hardly moved. The valence-band top is the perfect cell's highest level, moved by HSE06's step from its k-point to the true top, and the gap of 9.4 eV is HSE06's by our DFT code.", "At each structure's end our DFT code searched for a lower electronic state, with the net spin free. The atoms were held in that search, so it can miss a state that is lower only once they have moved. For the states that count it found none more than 0.03 eV lower.", "With r²SCAN, VASP also relaxed the states that are stable or nearly so in a larger supercell, of 117 atoms whose images lie 12.8 Å apart, and corrected them likewise. That changed their energies by −0.05 eV at +2, −0.03 eV at +1, 0.00 eV at 0, +0.03 eV at −1 and +0.08 eV at −2. HSE06 wasn't run in that cell, and its energies at those charges are given the same changes. Any other charge takes the change of the nearest one that was repeated.", "As the Fermi level rises through the gap, the defect's charge goes from +2 to +1, then 0, then −1, then −2. (+2/+1) lies 0.64 eV above the valence-band top and 8.81 eV below the conduction-band bottom. (+1/0) lies 1.67 eV above the valence-band top and 7.77 eV below the conduction-band bottom. (0/−1) lies 3.85 eV above the valence-band top and 5.59 eV below the conduction-band bottom. (−1/−2) lies 4.98 eV above the valence-band top and 4.47 eV below the conduction-band bottom.", "At a charge of −2, it has 4 Ca at 2.15 to 2.21 Å, and one F atom has moved 2.5 Å away from it. At a charge of −1, with one unpaired electron and 77% of the atoms' spin on one O, it has 1 F at 2.15 Å and 4 Ca at 2.32 Å, and one F atom has moved 2.1 Å away from it. At a charge of 0, it has 1 F at 1.44 Å, and one F atom has moved 1.7 Å away from it. At a charge of +1, with one unpaired electron and 68% of the atoms' spin on one O, it has 1 F at 1.38 Å. At a charge of +2, it has 2 F at 1.40 Å.", "The defect's own relaxation in HSE06 gained 0.71 eV at +2, 0.08 eV at +1, 0.02 eV at 0, 0.02 eV at −1 and 0.04 eV at −2.", "At a charge of −2 the defect can capture a hole from the valence-band top, which frees 4.98 eV. The atoms then move, by 2.9 amu^½ Å in mass-weighted distance, and give 1.85 eV to phonons, so the emission peaks at 3.12 eV. Of that relaxation, 0.65 eV is the correction for the cell's size, mostly for the ions' polarisation beyond it. The motion and its forces are only those within the cell. By the forces that set off that motion, the phonons' mean energy is 43 meV, and so the Huang–Rhys factor is 43. That makes the band 0.67 eV wide at half its height in the cold, and 0.81 eV at 300 K. The two states' parabolas cross 1.3 eV up, which is the classical barrier to capture without light. Any error in HSE06's gap passes into these energies. Stiff modes rule the phonons' mean energy, so the Huang–Rhys factor is a lower bound. This hybrid's light, as it's calculated here, wasn't checked against measurement.", "In the study in r²SCAN, the last hole at a charge of +2 and +1 is bound hardly more deeply, if at all, than one that traps itself in the perfect crystal, which gains 1.76 eV with its self-interaction avoided. So it may belong or pass to the host, and those charges may not be stable. HSE06 often makes so wide a gap too narrow, by a few tenths of an eV or, in the widest, by over 2 eV, so levels may lie further from one edge or both than is given, and one just inside the true gap may be missed.", "At a charge of 0, −1 and −2 it has in effect taken one F's site in the first supercell, so the atom without a site is the host's."], "on DD-RSH-CAM": ["Our DFT code then relaxed the perfect cell and eight of the defect's structures in DD-RSH-CAM, on the same lattice. The perfect cell's atoms hardly moved. The valence-band top is the perfect cell's highest level, moved by DD-RSH-CAM's step from its k-point to the true top, and the gap of 13.3 eV is DD-RSH-CAM's by our DFT code. DD-RSH-CAM's share of exact exchange falls from 100% at short range to 46% at long range, which is the inverse of the crystal's electronic permittivity, and is half way between at 0.3 Å.", "At each structure's end our DFT code searched for a lower electronic state, with the net spin free. The atoms were held in that search, so it can miss a state that is lower only once they have moved. For the states that count it found none more than 0.03 eV lower.", "At a charge of 0 the defect was also relaxed from the structure and spin that it has in HSE06, which gave no clearly lower state that it holds tightly.", "With r²SCAN, VASP also relaxed the states that are stable or nearly so in a larger supercell, of 117 atoms whose images lie 12.8 Å apart, and corrected them likewise. That changed their energies by −0.05 eV at +2, −0.03 eV at +1, 0.00 eV at 0, +0.03 eV at −1 and +0.08 eV at −2. DD-RSH-CAM wasn't run in that cell, and its energies at those charges are given the same changes. Any other charge takes the change of the nearest one that was repeated.", "As the Fermi level rises through the gap, the defect's charge goes from +2 to +1, then 0, then −1, then −2. (+2/+1) lies 3.14 eV above the valence-band top and 10.20 eV below the conduction-band bottom. (+1/0) lies 3.98 eV above the valence-band top and 9.37 eV below the conduction-band bottom. (0/−1) lies 6.96 eV above the valence-band top and 6.39 eV below the conduction-band bottom. (−1/−2) lies 8.12 eV above the valence-band top and 5.22 eV below the conduction-band bottom.", "That puts (+2/+1) 8.98 eV, (+1/0) 7.92 eV, (0/−1) 5.69 eV and (−1/−2) 4.38 eV below HSE06's conduction-band bottom.", "At a charge of −2, it has 4 Ca at 2.14 to 2.19 Å, and one F atom has moved 2.5 Å away from it. At a charge of −1, with one unpaired electron and 85% of the atoms' spin on one O, it has 4 F at 2.21 to 2.69 Å and 4 Ca at 2.34 Å, and one F atom has moved 2.1 Å away from it. At a charge of 0, with two unpaired electrons and 88% of the atoms' spin on one O, it has 8 F at 2.35 to 2.49 Å and 6 Ca at 2.73 to 2.78 Å. At a charge of +1, with one unpaired electron and 80% of the atoms' spin on one O, it has 1 F at 1.34 Å. At a charge of +2, it has 2 F at 1.34 Å.", "The defect's own relaxation in DD-RSH-CAM gained 2.21 eV at +2, 0.28 eV at +1, 0.02 eV at 0, 0.04 eV at −1 and 0.06 eV at −2.", "At a charge of −1 the defect can capture a hole from the valence-band top, which frees 6.96 eV. The atoms then rearrange, by 13.1 amu^½ Å in mass-weighted distance, and give 3.35 eV to phonons, so the emission peaks at 3.61 eV. Of that relaxation, 0.71 eV is the correction for the cell's size, mostly for the ions' polarisation beyond it. The motion and its forces are only those within the cell. An atom moves by 1.5 Å or more, even to the nearest copy of the final structure. Any error in DD-RSH-CAM's gap passes into these energies. So this capture's relaxation probably includes a step from one well to another, which one pair of parabolas doesn't describe, and no phonon energy, Huang–Rhys factor, barrier or width is given. This hybrid's light, as it's calculated here, wasn't checked against measurement. The guest has a host atom's site at a charge of −1 but not at 0, so the zero-phonon line and any relaxation energy include that rearrangement, which a capture may not bring about.", "In the study in r²SCAN, the last hole at a charge of +2 and +1 is bound hardly more deeply, if at all, than one that traps itself in the perfect crystal, which gains 1.76 eV with its self-interaction avoided. So it may belong or pass to the host, and those charges may not be stable. In our tests on seven alkali halides, DD-RSH-CAM's gap was within 0.45 eV of the measured one in five, and 0.8 and 1.3 eV too wide in the two fluorides. So this gap may be too wide, and levels may lie nearer one edge or both than is given.", "At a charge of −1 and −2 it has in effect taken one F's site in the first supercell, so the atom without a site is the host's."]}, "run_times": ["HSE06 single point, with a search for lower states, in our DFT code, 2 runs (60 to 61 atoms): 194 to 570 s each on 8 vCPUs (AMD EPYC, Intel Xeon).", "HSE06 relaxation, with a search for lower states, in our DFT code, 8 runs (60 to 61 atoms): 82 to 1,413 s each on 8 vCPUs (AMD EPYC, Intel Xeon).", "HSE06 band edges of the host in our DFT code (3 atoms): 7 s on 16 vCPUs (AMD EPYC).", "DD-RSH-CAM single point, with a search for lower states, in our DFT code, 2 runs (60 to 61 atoms): 270 to 2,096 s each on 8 vCPUs (AMD EPYC, Intel Xeon).", "DD-RSH-CAM relaxation, with a search for lower states, in our DFT code, 10 runs (60 to 61 atoms): 139 to 3,975 s each on 8 vCPUs (AMD EPYC, Intel Xeon).", "DD-RSH-CAM band edges of the host in our DFT code (3 atoms): 8 s on 16 vCPUs (AMD EPYC).", "HSE06 single point of a reference in our DFT code (2 atoms): 10 s on 8 vCPUs (AMD EPYC).", "r²SCAN single point, with a search for lower states, in our DFT code, 6 runs (60 to 61 atoms): 29 to 185 s each on 8 vCPUs (AMD EPYC, Intel Xeon).", "r²SCAN single point of a reference in our DFT code (2 atoms): 12 s on 8 vCPUs (AMD EPYC).", "G₀W₀ of the host in our DFT code (3 atoms): 6 s on 16 vCPUs (AMD EPYC).", "G₀W₀ of a doped supercell in our DFT code, 2 runs (61 atoms): 61 to 65 s each on 16 vCPUs (Intel Xeon)."]}